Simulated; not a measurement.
{"formula": "Ba2Sr3CaMg2Si4O16", "space_group": "P3m1", "property": "electronic permittivity and Born charges", "method": {"name": "HSE06 perturbation theory, with the ions held, on the structure from r²SCAN", "program": "dft", "known_error": "In our tests of HSE06 on 19 crystals without moments, the electronic permittivity was typically 2% from the measured one, and at worst 35% too low."}, "notes": ["The indices and the reflectance, at normal incidence, hold well below the gap and above the vibrations, and the polarisability is by Clausius and Mossotti's relation. A single permittivity is a mean over directions, and the single index and the reflectance follow from the mean electronic permittivity. The principal indices are listed lowest first, and the birefringence is their spread.", "Tensors have x along a and y in the plane of a and b, and a Born tensor is that of the atom at its site's listed position, with a row for each direction of the field. An element's sites are numbered in the structure's order.", "The remaining notes are on the crystal's structure and ground state.", "The gap in r²SCAN is typically 20 to 30% too narrow, by our tests."], "caution": "Some of these results are doubtful; see the notes after them.", "values": {"electronic_permittivity": 3.07, "refractive_index": 1.75, "principal_refractive_indices": [1.738, 1.738, 1.776], "birefringence": 0.038, "reflectance_below_the_gap": 0.075, "electronic_polarisability_Å3_per_formula_unit": 35.2, "electronic_permittivity_tensor": [[3.02, 0, 0], [0, 3.02, 0], [0, 0, 3.16]], "born_charges_e": [{"site": "Ba1", "mean": 2.71, "tensor": [[2.66, 0, 0], [0, 2.66, 0], [0, 0, 2.82]]}, {"site": "Ba2", "mean": 2.7, "tensor": [[2.65, 0, 0], [0, 2.65, 0], [0, 0, 2.82]]}, {"site": "Sr1", "mean": 2.55, "tensor": [[2.45, 0, 0], [0, 2.45, 0], [0, 0, 2.76]]}, {"site": "Sr2", "mean": 2.55, "tensor": [[2.43, 0, 0], [0, 2.43, 0], [0, 0, 2.77]]}, {"site": "Sr3", "mean": 2.56, "tensor": [[2.46, 0, 0], [0, 2.46, 0], [0, 0, 2.75]]}, {"site": "Ca", "mean": 2.55, "tensor": [[2.42, 0, 0], [0, 2.42, 0], [0, 0, 2.79]]}, {"site": "Mg1", "mean": 2.24, "tensor": [[2.21, 0, 0], [0, 2.21, 0], [0, 0, 2.3]]}, {"site": "Mg2", "mean": 2.26, "tensor": [[2.23, 0, 0], [0, 2.23, 0], [0, 0, 2.31]]}, {"site": "Si1", "mean": 2.9, "tensor": [[2.81, 0, 0], [0, 2.81, 0], [0, 0, 3.09]]}, {"site": "Si2", "mean": 2.9, "tensor": [[2.81, 0, 0], [0, 2.81, 0], [0, 0, 3.08]]}, {"site": "Si3", "mean": 2.88, "tensor": [[2.82, 0, 0], [0, 2.82, 0], [0, 0, 3.02]]}, {"site": "Si4", "mean": 2.92, "tensor": [[2.84, 0, 0], [0, 2.84, 0], [0, 0, 3.09]]}, {"site": "O1", "mean": -1.94, "tensor": [[-1.57, 0, 0], [0, -1.57, 0], [0, 0, -2.7]]}, {"site": "O2", "mean": -1.93, "tensor": [[-1.57, 0, 0], [0, -1.57, 0], [0, 0, -2.67]]}, {"site": "O3", "mean": -1.94, "tensor": [[-1.57, 0, 0], [0, -1.57, 0], [0, 0, -2.68]]}, {"site": "O4", "mean": -1.95, "tensor": [[-1.57, 0, 0], [0, -1.57, 0], [0, 0, -2.69]]}, {"site": "O5", "mean": -1.99, "tensor": [[-2.21, 0.32, -0.16], [0.32, -1.84, 0.09], [-0.16, 0.09, -1.93]]}, {"site": "O6", "mean": -2.0, "tensor": [[-2.2, 0.27, -0.18], [0.27, -1.89, 0.1], [-0.17, 0.1, -1.91]]}, {"site": "O7", "mean": -1.99, "tensor": [[-2.2, 0.27, -0.19], [0.27, -1.89, 0.11], [-0.19, 0.11, -1.88]]}, {"site": "O8", "mean": -2.0, "tensor": [[-2.21, 0.27, -0.17], [0.27, -1.89, 0.1], [-0.17, 0.1, -1.9]]}]}, "structure": {"cell": {"a": 5.48, "c": 13.924}, "sites": [["Ba", "1a", 0, 0, 0], ["Ba", "1a", 0, 0, 0.4973], ["Sr", "1b", "1/3", "2/3", 0.1703], ["Sr", "1b", "1/3", "2/3", 0.6682], ["Sr", "1c", "2/3", "1/3", 0.8289], ["Ca", "1c", "2/3", "1/3", 0.3314], ["Mg", "1a", 0, 0, 0.2506], ["Mg", "1a", 0, 0, 0.7471], ["Si", "1b", "1/3", "2/3", 0.3853], ["Si", "1b", "1/3", "2/3", 0.8843], ["Si", "1c", "2/3", "1/3", 0.1157], ["Si", "1c", "2/3", "1/3", 0.6093], ["O", "1b", "1/3", "2/3", 0.5], ["O", "1b", "1/3", "2/3", 0.9991], ["O", "1c", "2/3", "1/3", 0.0006], ["O", "1c", "2/3", "1/3", 0.4935], ["O", "3d", 0.175, 0.825, 0.3382], ["O", "3d", 0.1748, 0.8252, 0.8369], ["O", "3d", 0.8248, 0.1752, 0.163], ["O", "3d", 0.8248, 0.1752, 0.6573]], "relaxed_in": "r²SCAN", "starting_structure": "a calculated one from the Materials Project"}, "ground_state": {"method": "r²SCAN", "program": "dft", "energy_above_hull_meV_per_atom": 7, "magnetic_order": "none"}, "notes_on_the_results": {"notes": ["The structure's stability wasn't tested in HSE06. In r²SCAN a vibration at Γ is imaginary, at 136i cm⁻¹."]}, "run_times": {"this_property": ["HSE06 single point (28 atoms, 9 k-points): 16 s on 16 vCPUs (Intel Xeon).", "HSE06 DFPT permittivity and Born charges with their ground state (28 atoms, 9 k-points, further k-points of its own for the field's response): 93 s on 16 vCPUs (Intel Xeon).", "Together these used 29 vCPU-minutes."]}}